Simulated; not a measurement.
{"material": "amorphous SiO₂/largely crystalline HfO₂ with an oxide layer of Ho", "family": "dipole layers between amorphous silica and largely crystalline hafnia", "design": {"dopant": "Ho", "codopant": null, "share": 50}, "added_cations_1e14_per_cm2": {"Ho": 7.26}, "method": "Learned potentials made this structure. NEP89 quenched the two films, and PET-MAD relaxed them, and then, with every mass set to 25 u, melted the middle of the stack at 5000 K, held it at 3200 K for 4.5 ps, cooled it to 1400 K in 9 ps and then to 100 K, and relaxed it. r²SCAN in our DFT code at 500 eV (PAW, Γ point, dipole correction) then relaxed it for up to 12 steps, towards 0.12 eV/Å. Atoms tagged 0 stayed where the potentials put them, and those tagged 2 moved as one body. The undoped stacks' and crystalline oxides' values were calculated beforehand in our DFT code, with the same PAW files. A threshold shift is the vacuum step of a blank, which is the same stack with a layer of HfO₂, less this stack's. The learned potential is poor for open 4f shells, so it melted Y in place of Ho, and only the DFT relaxation tells the two apart. There Ho is trivalent, with its 4f electrons held in the core, so their levels are left out of the gap.", "check_against_measurements": "This method missed its check: for six elements, differences between mean shifts were 0.32 V off, where 0.25 was allowed and predicting no change gives 0.44. That supports a large change's direction, and not its size. The other quantities are unchecked. No measured shift was compared for Ho.", "limits": "There is no silicon channel, gate metal or fixed charge, and the layer was put at the interface by hand. The potentials have no explicit long-range electrostatics. PET-MAD's energies favour large dipoles more than r²SCAN's do, so it probably exaggerates differences between layers. The slab's free faces can set its gap. The melt's height is fixed by an assumed volume for each oxide, which the added thickness mostly repeats.", "note": "This is one small glass. Its step scatters from glass to glass by 0.6 to 1.2 V, depending on the layer, so only the mean of many is a prediction. A state's shares are as our DFT code divides it among the atoms, and another division would give other shares.", "caution": "Some of these results are doubtful; see the notes after them.", "zero_of_the_shifts": "The blank only adds HfO₂ to HfO₂, which should shift nothing, yet its vacuum step lies 0.26 ± 0.05 V from that of the stack with no layer, for an unknown cause. So the zero of these shifts is unsure by about that much, and those from the blank were mostly more negative than the measured ones.", "threshold_shift_of_all_cells_V": {"mean": -0.288, "standard_error": 0.065, "cells": 128, "mean_from_the_stack_with_no_layer": -0.023}, "r2SCAN": {"vacuum_step_hafnia_less_silica_eV": -1.264, "slab_gap_eV": 4.454, "highest_filled_state_shares": {"O": 0.95, "Si": 0.0, "Hf": 0.04, "Ho": 0.02}, "lowest_empty_state_shares": {"O": 0.49, "Si": 0.01, "Hf": 0.44, "Ho": 0.06}, "threshold_shift_V": -0.426, "largest_force_left_eV_per_angstrom": 0.034, "dopants": {"Ho": {"effective_coordination_number": 5.08, "oxygen_bond_angstrom": 2.236, "share_of_its_oxygens_on_Si": 0.33, "share_of_its_oxygens_on_Hf": 0.7}}, "Si_O_Si_bridges": 43, "oxygens_on_one_Si": 10, "O_O_bonds": 0}, "structure_from_the_learned_potentials": {"cell_angstrom": [10.5, 10.5, 29.0], "elements": "O O O O O O O O O Si O O Si Si O Si Si Si O O O O O O O Si O O O O O Si O O O O O O O O O O Si Si Si O Si O O O Si O O O Si Si O O Si Si Si O Si O Si Si O O Si O Si Si O Hf O O O O O O O Hf Hf O O O Hf Hf O Hf O O O Hf Hf O Hf O O O Hf O O O O O O Hf O O O O Hf O O Hf O Hf Hf O O O O Hf O Hf O O O O O Hf O Hf Hf O Hf Hf O Hf O Hf O O Ho O O O O Ho O O Ho Ho Ho O O O O Ho Ho O O Ho", "tags": "10010001001010111010110111011000110111100011001000000010111011111011000022212112122111212112221111111212121121222111112212211211122222122122212211111111111111111111", "positions_angstrom": [[2.436, 2.56, 10.105], [7.977, 2.748, 6.775], [0.426, 9.484, 7.357], [2.467, 10.25, 12.943], [2.584, 2.646, 5.648], [4.185, 0.449, 6.109], [9.515, 9.741, 5.171], [1.524, 5.825, 9.729], [2.039, 4.202, 7.674], [7.746, 1.691, 7.971], [0.2, 9.397, 12.06], [6.371, 1.012, 7.514], [2.6, 1.122, 9.377], [0.568, 9.525, 5.731], [5.914, 3.776, 13.556], [5.301, 5.064, 9.622], [1.525, 5.71, 11.313], [9.56, 9.828, 8.145], [6.419, 10.22, 10.194], [1.297, 8.131, 5.234], [8.599, 5.972, 10.089], [4.149, 0.715, 9.489], [8.597, 4.931, 5.534], [8.691, 7.847, 11.802], [7.643, 1.99, 9.567], [3.419, 3.282, 11.149], [0.085, 3.268, 6.146], [7.993, 5.308, 12.61], [5.541, 6.116, 10.801], [8.351, 9.051, 7.39], [9.152, 0.88, 7.975], [5.559, 10.349, 6.767], [3.98, 2.46, 12.435], [10.496, 5.786, 11.982], [2.138, 6.81, 7.409], [1.69, 0.157, 10.326], [9.568, 9.265, 9.658], [6.59, 1.959, 11.818], [2.485, 4.481, 11.769], [9.245, 4.48, 8.118], [2.243, 1.184, 7.8], [7.773, 6.522, 7.485], [8.885, 6.229, 11.642], [2.194, 10.035, 14.548], [9.147, 3.828, 6.609], [1.614, 5.299, 5.351], [5.514, 2.24, 12.983], [8.038, 7.598, 5.148], [1.598, 0.23, 5.398], [6.657, 4.666, 8.744], [1.607, 3.85, 6.156], [4.051, 5.562, 8.667], [10.165, 6.702, 6.514], [6.602, 9.758, 5.627], [7.264, 0.961, 10.769], [1.216, 6.734, 6.074], [0.522, 1.481, 12.439], [7.008, 5.535, 15.054], [4.975, 9.812, 9.544], [2.69, 1.112, 6.23], [7.426, 4.457, 13.905], [2.158, 6.946, 12.153], [9.304, 9.264, 11.25], [4.255, 8.792, 10.503], [1.254, 0.173, 11.906], [8.066, 5.465, 8.665], [4.734, 3.712, 10.331], [8.458, 0.143, 11.592], [8.619, 6.443, 6.112], [5.19, 9.317, 7.999], [2.451, 5.576, 8.422], [8.099, 9.102, 5.778], [5.554, 4.028, 22.035], [4.084, 7.528, 23.422], [2.789, 2.281, 23.797], [3.667, 9.543, 19.008], [5.231, 9.278, 23.848], [1.863, 5.729, 20.04], [4.196, 2.994, 16.36], [8.084, 4.029, 21.845], [6.916, 5.842, 20.22], [6.671, 5.778, 22.326], [1.42, 2.281, 22.322], [9.478, 5.975, 19.697], [9.201, 9.497, 19.322], [8.779, 1.184, 17.999], [1.421, 9.28, 22.32], [1.048, 6.786, 13.978], [10.482, 2.278, 23.849], [2.329, 0.487, 19.604], [9.308, 5.078, 16.582], [2.79, 9.282, 23.795], [2.788, 5.784, 23.796], [4.084, 0.528, 23.425], [8.226, 4.244, 19.799], [4.626, 4.183, 19.131], [2.706, 3.801, 19.613], [2.077, 5.554, 14.998], [6.844, 2.264, 16.498], [9.684, 7.025, 14.6], [5.515, 9.042, 18.583], [2.834, 7.53, 21.838], [8.412, 3.281, 14.379], [5.229, 5.777, 23.847], [1.545, 2.278, 20.271], [8.039, 5.781, 23.801], [6.11, 0.524, 18.354], [5.398, 2.604, 17.91], [0.304, 4.03, 22.036], [1.275, 0.496, 17.954], [0.305, 7.53, 22.034], [10.482, 9.28, 23.848], [9.335, 7.529, 23.428], [6.83, 9.199, 20.157], [9.627, 3.575, 18.642], [5.686, 5.79, 18.483], [7.008, 4.199, 18.091], [8.453, 6.698, 16.074], [4.083, 4.027, 23.426], [8.084, 0.529, 21.843], [1.479, 9.202, 20.238], [8.04, 2.281, 23.802], [8.086, 7.528, 21.843], [8.739, 3.04, 16.88], [2.047, 7.345, 17.771], [6.672, 2.28, 22.327], [7.125, 2.394, 20.158], [7.076, 7.342, 18.036], [3.591, 1.879, 18.737], [2.834, 0.53, 21.839], [5.556, 0.53, 22.035], [9.337, 0.528, 23.426], [0.305, 0.529, 22.031], [1.419, 5.781, 22.322], [2.656, 7.667, 19.61], [5.231, 2.278, 23.852], [6.672, 9.279, 22.325], [7.835, 0.541, 19.601], [5.558, 7.528, 22.034], [9.334, 4.029, 23.429], [8.04, 9.282, 23.8], [8.428, 7.656, 19.558], [2.832, 4.03, 21.841], [10.481, 5.78, 23.85], [0.456, 5.661, 18.022], [5.512, 8.916, 16.627], [4.622, 7.27, 19.334], [3.414, 10.246, 15.554], [0.925, 0.342, 15.119], [9.677, 1.4, 14.136], [4.385, 6.968, 14.162], [9.572, 7.675, 17.478], [6.43, 0.256, 15.756], [4.378, 7.384, 12.028], [4.351, 4.904, 15.042], [5.608, 1.061, 14.012], [1.82, 8.423, 14.724], [8.547, 10.389, 15.415], [1.832, 3.937, 17.867], [2.049, 2.046, 16.637], [3.625, 7.89, 16.047], [4.665, 6.013, 16.805], [10.388, 2.42, 15.997], [9.98, 9.998, 17.169]]}, "structure_after_r2SCAN": {"cell_angstrom": [10.5, 10.5, 29.0], "elements": "O O O O O O O O O Si O O Si Si O Si Si Si O O O O O O O Si O O O O O Si O O O O O O O O O O Si Si Si O Si O O O Si O O O Si Si O O Si Si Si O Si O Si Si O O Si O Si Si O Hf O O O O O O O Hf Hf O O O Hf Hf O Hf O O O Hf Hf O Hf O O O Hf O O O O O O Hf O O O O Hf O O Hf O Hf Hf O O O O Hf O Hf O O O O O Hf O Hf Hf O Hf Hf O Hf O Hf O O Ho O O O O Ho O O Ho Ho Ho O O O O Ho Ho O O Ho", "tags": "10010001001010111010110111011000110111100011001000000010111011111011000022212112122111212112221111111212121121222111112212211211122222122122212211111111111111111111", "positions_angstrom": [[2.468, 2.581, 10.136], [7.977, 2.748, 6.775], [0.426, 9.484, 7.357], [2.527, 10.368, 12.851], [2.584, 2.646, 5.648], [4.185, 0.449, 6.109], [9.515, 9.741, 5.171], [1.529, 5.82, 9.725], [2.039, 4.202, 7.674], [7.746, 1.691, 7.971], [0.229, 9.474, 12.043], [6.371, 1.012, 7.514], [2.633, 1.162, 9.365], [0.568, 9.525, 5.731], [5.989, 3.926, 13.54], [5.308, 5.089, 9.618], [1.549, 5.761, 11.308], [9.56, 9.828, 8.145], [6.434, 10.279, 10.187], [1.297, 8.131, 5.234], [8.631, 6.027, 10.056], [4.194, 0.796, 9.446], [8.597, 4.931, 5.534], [8.692, 7.933, 11.769], [7.651, 2.038, 9.552], [3.43, 3.326, 11.186], [0.085, 3.268, 6.146], [8.013, 5.417, 12.551], [5.566, 6.177, 10.758], [8.351, 9.051, 7.39], [9.152, 0.88, 7.975], [5.559, 10.349, 6.767], [4.023, 2.568, 12.498], [10.525, 5.897, 11.957], [2.138, 6.81, 7.409], [1.718, 0.168, 10.262], [9.593, 9.294, 9.66], [6.595, 2.051, 11.791], [2.478, 4.52, 11.794], [9.245, 4.48, 8.118], [2.243, 1.184, 7.8], [7.773, 6.522, 7.485], [8.92, 6.325, 11.601], [2.292, 10.217, 14.467], [9.147, 3.828, 6.609], [1.614, 5.299, 5.351], [5.58, 2.381, 12.999], [8.038, 7.598, 5.148], [1.598, 0.23, 5.398], [6.657, 4.666, 8.744], [1.607, 3.85, 6.156], [4.051, 5.562, 8.667], [10.165, 6.702, 6.514], [6.602, 9.758, 5.627], [7.27, 1.028, 10.766], [1.216, 6.734, 6.074], [0.58, 1.578, 12.312], [7.127, 5.715, 15.015], [4.994, 9.881, 9.525], [2.69, 1.112, 6.23], [7.497, 4.611, 13.881], [2.225, 7.014, 12.086], [9.324, 9.346, 11.247], [4.239, 8.892, 10.483], [1.29, 0.239, 11.836], [8.066, 5.465, 8.665], [4.74, 3.764, 10.367], [8.471, 0.216, 11.574], [8.619, 6.443, 6.112], [5.19, 9.317, 7.999], [2.451, 5.576, 8.422], [8.099, 9.102, 5.778], [5.773, 4.333, 21.868], [4.303, 7.833, 23.255], [3.008, 2.586, 23.63], [3.863, 9.83, 18.859], [5.45, 9.583, 23.681], [2.057, 6.024, 19.875], [4.357, 3.277, 16.235], [8.303, 4.334, 21.678], [7.126, 6.156, 20.051], [6.89, 6.083, 22.158], [1.639, 2.586, 22.155], [9.682, 6.258, 19.516], [9.393, 9.774, 19.159], [8.983, 1.434, 17.814], [1.64, 9.585, 22.153], [1.133, 6.987, 13.919], [10.701, 2.583, 23.682], [2.522, 0.783, 19.444], [9.499, 5.356, 16.477], [3.009, 9.588, 23.628], [3.007, 6.089, 23.629], [4.303, 0.833, 23.258], [8.423, 4.538, 19.631], [4.828, 4.463, 18.993], [2.904, 4.101, 19.458], [2.171, 5.756, 14.936], [7.03, 2.537, 16.382], [9.76, 7.257, 14.472], [5.698, 9.315, 18.436], [3.053, 7.835, 21.67], [8.536, 3.471, 14.327], [5.448, 6.082, 23.68], [1.75, 2.578, 20.109], [8.258, 6.086, 23.634], [6.312, 0.788, 18.185], [5.584, 2.883, 17.765], [0.523, 4.336, 21.868], [1.448, 0.806, 17.812], [0.524, 7.835, 21.868], [10.702, 9.585, 23.681], [9.554, 7.834, 23.26], [7.035, 9.486, 19.989], [9.823, 3.828, 18.506], [5.875, 6.063, 18.322], [7.208, 4.494, 17.933], [8.579, 6.943, 15.989], [4.302, 4.332, 23.258], [8.303, 0.835, 21.676], [1.68, 9.498, 20.074], [8.26, 2.587, 23.635], [8.305, 7.834, 21.676], [8.94, 3.311, 16.737], [2.241, 7.625, 17.622], [6.891, 2.585, 22.16], [7.328, 2.682, 19.982], [7.275, 7.598, 17.854], [3.783, 2.162, 18.58], [3.053, 0.835, 21.672], [5.775, 0.835, 21.868], [9.556, 0.833, 23.259], [0.524, 0.835, 21.864], [1.638, 6.086, 22.154], [2.858, 7.962, 19.452], [5.45, 2.584, 23.685], [6.891, 9.584, 22.158], [8.039, 0.827, 19.429], [5.777, 7.834, 21.867], [9.553, 4.334, 23.262], [8.259, 9.587, 23.633], [8.626, 7.929, 19.396], [3.051, 4.335, 21.674], [10.7, 6.085, 23.683], [0.661, 5.957, 17.866], [5.696, 9.17, 16.488], [4.818, 7.546, 19.182], [3.532, 10.409, 15.439], [1.057, 0.575, 15.034], [9.854, 1.642, 14.066], [4.484, 7.186, 14.074], [9.769, 7.953, 17.322], [6.703, 0.499, 15.72], [4.419, 7.468, 11.952], [4.426, 5.152, 14.965], [5.728, 1.226, 14.043], [1.902, 8.614, 14.679], [8.771, 10.646, 15.303], [2.02, 4.23, 17.722], [2.21, 2.357, 16.521], [3.798, 8.162, 15.923], [4.799, 6.275, 16.685], [10.609, 2.746, 15.834], [10.197, 10.244, 17.032]]}, "notes_on_the_results": {"known_limit": "Where our DFT code holds a lanthanide's 4f shell in the core, it uses pslibrary's PAW files with an added f projector. That projector was set by agreement with VASP, so a repeat in VASP isn't wholly independent. "}, "run_times": ["melt and quench of 2 cells with the learned potential PET-MAD, 64 runs (164 atoms): 2,412 to 5,199 s each on 4 vCPUs (AMD EPYC, Intel Xeon).", "r²SCAN relaxation in our DFT code, 128 runs (164 atoms): 117 to 1,041 s each on 16 vCPUs (AMD EPYC, Intel Xeon).", "HSE06 single point in our DFT code, 4 runs (164 atoms): 493 to 879 s each on 16 vCPUs (AMD EPYC, Intel Xeon)."]}